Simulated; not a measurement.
{"formula": "PSe", "space_group": "C2/m", "property": "spin–orbit splittings at the band edges", "method": {"name": "r²SCAN with spin–orbit coupling", "program": "dft", "known_error": "In our tests on 11 semiconductors with no atom heavier than tellurium, r²SCAN's split-off energies were typically 5% under the measured ones (in Carrier and Wei, arXiv:cond-mat/0403409), while its gaps are usually too narrow, and its spin splittings have had only one test against measurement (Sakano et al., arXiv:1205.3005)."}, "notes": ["The bands, and so the gap, were made self-consistent with spin–orbit coupling, with no atom moved.", "The crystal has an inversion, which with time reversal keeps every level twofold, so no band's spins are split.", "Coordinates of k are in the reciprocal axes of the conventional cell."], "caution": "The crystal's structure or ground state is in some doubt; see the notes after the results.", "values": {"r²SCAN_gap_without_the_coupling_eV": 0.87, "r²SCAN_gap_with_the_coupling_eV": 0.87, "valence_top_at": "near k = (0, 0.08, 0.5)", "conduction_bottom_at": "near k = (0.67, 0, 0.25)", "valence_spin_splitting_meV": 0, "valence_spin_splitting_coefficient_α_eV_Å": 0, "conduction_spin_splitting_meV": 0, "conduction_spin_splitting_coefficient_α_eV_Å": 0}, "structure": {"cell": {"a": 12.809, "b": 3.363, "c": 4.736, "beta": 99.93}, "sites": [["P", "4i", 0.078, 0, 0.4264], ["Se", "4i", 0.3535, 0, 0.2607]], "relaxed_in": "r²SCAN+rVV10", "starting_structure": "a calculated one from the Alexandria database"}, "ground_state": {"method": "r²SCAN+rVV10", "program": "dft", "energy_above_hull_meV_per_atom": 61, "magnetic_order": "none"}, "notes_on_the_results": {"notes": ["Without the coupling, neither edge is a threefold level that lies clear of the other bands, so no split-off energy is given.", "The remaining notes are on the crystal's structure and ground state.", "The crystal lies 61 meV per atom above another structure of this formula, one from the Materials Project in space group P2_1/c.", "At its size, the gap in r²SCAN+rVV10 is typically 20 to 40% too narrow, by our tests, and can be under half the real one."]}, "run_times": {"this_property": ["r²SCAN single point, 2 runs (4 atoms): 6 s (100 k-points) and 9 s (405 k-points) on 4 vCPUs (Intel Xeon).", "r²SCAN single point with band energies, 3 runs (4 atoms, 240 k-points): from 8 s (bands at 54 k-points) to 23 s (bands at 343 k-points) on 4 vCPUs (Intel Xeon), summing to 43 s.", "r²SCAN+SOC single point with band energies (4 atoms, 162 k-points, with a search for the band edges over many further k-points): 11 s on 16 vCPUs (Intel Xeon).", "Together these used 6.8 vCPU-minutes."]}}